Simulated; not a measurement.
{"property": "adsorption energy", "adsorbate": "Ti(NMe2)4", "adsorbate_name": "tetrakis(dimethylamido)titanium", "adsorbate_formula": "C8H24N4Ti", "surface": "bare hexagonal La₂O₃(0001)", "series": ["Adsorption of the compounds M(NMe2)4 on bare hexagonal La₂O₃(0001), changing the central atom M", "Adsorption of Ti(NMe2)4 on bare oxides, changing the oxide"], "definition": "The energy of the slab with one adsorbate, less those of the relaxed clean slab and the free adsorbate, so that a negative one means binding. It has no zero-point, thermal or spin–orbit term.", "method": "Plane-wave PAW DFT, with a dipole correction and Gaussian smearing of 0.01 eV, extrapolated to none. r²SCAN+rVV10 relaxed the slabs at a cutoff of 570 eV with the Γ point. rev-vdW-DF2, RPBE-D3, HSE06-D3 and ωB97M-V are self-consistent single points on those structures, at 510 eV (570 for ωB97M-V). D3 is the dftd3 library's, with zero damping for RPBE and Becke–Johnson damping for HSE06. The free adsorbate is in a box, at Γ, relaxed from a conformer that the learned potential OrbMol chose. The DFT code's cutoffs are the middle of a smooth edge, and its single points have its search for lower electronic states. The slab's runs have no spin, and that with the adsorbate was tested for a magnetic state.", "slab": "The slab was cut from the bulk crystal, with 2 layers of five planes, of which the lowest is held. Its back is bare and relaxed. Its cell has 54 O and 36 La, and one adsorbate on one side, which is 0.83 per nm².", "search": "The learned potential PET-MAD with D3 and another learned potential proposed poses from 240 starts and 48 further moves. DFT took a few steps in 8 trials, and went on to relax 3. The search was for the whole molecule, and didn't look for its reactions, whose products may lie much lower. Starts were put in contact, so a barrier may lie between the gas and a structure here.", "known_errors": "Against 25 measured energies of small molecules on bare MgO, TiO₂ and ZnO, r²SCAN+rVV10 passed our check. It missed them by 0.12 eV on average (20% of their mean), always binding too strongly, and changes between like cases by 0.08 eV (23%). The other methods' errors in the energies were 9% in rev-vdW-DF2, 17% in RPBE-D3, 24% in HSE06-D3 and 19% in ωB97M-V. None of those adsorbates had Ti, so this case counts as unchecked. In 76 adsorptions of molecules on silicon and, less often, its oxide and nitride, mostly weak ones, the mean differences from our values corrected to CCSD(T) were 8% (0.05 eV) for r²SCAN+rVV10, 10% for rev-vdW-DF2, 12% for ωB97M-V, 15% for RPBE-D3 and 17% for HSE06-D3. In 70 random cases, two searches that were at least as thorough as this one differed by over 0.05 eV in five (by up to 1.2 eV, or about 50%), and in a sixth only one of them found a minimum with the molecule whole. So a lower structure is missed in a few per cent or more. In 25 cases, 1.3 to 2 times the area moved the energy by 0.02 eV on average (1%), and 0.19 at most. In 27 cases on nine crystalline faces, a slab half as thick again moved it by 0.01 eV on average (1%) and 0.08 at most, but on rutile TiO₂(110) the thickness moved it by up to 0.3 eV (12%).", "adsorption_energy_eV": {"r²SCAN+rVV10": -2.05, "rev-vdW-DF2": -1.57, "RPBE-D3": -1.51, "HSE06-D3": -2.45, "ωB97M-V": -2.08}, "agreement": "The 5 functionals agree on the sign. They span 0.94 eV, or 46% of r²SCAN+rVV10's value.", "log10_of_the_desorption_rate_per_s": {"about": "Only an estimate, which takes the binding energy for the barrier. Its prefactor of 1e16 per second is assumed, and could be off by two or three powers of ten. Each 0.1 eV of error in the energy is about another, and r²SCAN+rVV10 mostly binds too strongly, so the true rate is probably higher, and may lie outside the range. A reaction may come first.", "150 °C": {"r²SCAN+rVV10": -8, "range_over_the_functionals": [-13, -2]}, "300 °C": {"r²SCAN+rVV10": -2, "range_over_the_functionals": [-6, 3]}}, "in_r²SCAN+rVV10": {"geometry": {"about": "A bond here is a distance within 0.4 Å of the sum of two covalent radii, or 0.3 Å with H.", "binding": "Its Ti is bonded to 1 O of the surface; 3 of its N are each bonded to 1 La of the surface.", "bonds_to_the_surface": {"adsorbate Ti (which had bonds to 4 N) to surface O (which had bonds to 3 La)": {"ang": [2.0], "bond_index_ICOBI": [0.55]}, "adsorbate N (which had bonds to 2 C and 1 Ti) to surface La (which had bonds to 6 O)": {"ang": [2.73, 2.74, 2.81], "bond_index_ICOBI": [0.32, 0.29, 0.25]}}, "height_of_its_lowest_N_over_the_outermost_O_ang": 2.15, "its_most_changed_bonds_free_and_adsorbed_ang": {"Ti–N": [[1.913, 2.039], [1.913, 2.031], [1.913, 2.008], [1.913, 1.993]], "C–N": [[1.442, 1.462], [1.442, 1.462], [1.447, 1.459], [1.442, 1.453]]}, "largest_move_in_the_slab_but_for_H_ang": {"O": 0.28}, "shortest_distance_to_its_periodic_images_ang": 4.86}, "parts_of_the_energy_eV": {"straining_the_slab": 0.35, "straining_the_adsorbate": 1.52, "between_its_periodic_images_without_the_slab": -0.02, "joining_the_two_in_those_shapes": -3.9}, "rVV10's_term_within_the_whole_eV": -1.0, "bader_charges_e": {"net_on_the_adsorbate's_atoms": -0.09, "at_its_closest_bonds_before_and_after": {"adsorbate Ti (which had bonds to 4 N)": [2.07, 2.13], "surface O (which had bonds to 3 La)": [-1.38, -1.34], "adsorbate N (which had bonds to 2 C and 1 Ti)": [-1.22, -1.19], "surface La (which had bonds to 6 O)": [2.09, 2.09]}}, "dipole_of_the_free_adsorbate_debye": 0.01, "shift_of_the_vacuum_level_on_adsorption_eV": -0.22, "other_relaxed_structures": [{"binding": "Its Ti is bonded to 1 O of the surface; 2 of its N are each bonded to 1 La of the surface.", "closest_bonds": ["adsorbate Ti (which had bonds to 4 N) to surface O (which had bonds to 3 La), 1.89 Å", "adsorbate N (which had bonds to 2 C and 1 Ti) to surface La (which had bonds to 6 O), 2.61 Å"], "energy_from_the_same_zero_eV": -1.87}], "structure": {"about": "In Å, from the slab's nearest atom, with z along the outward normal.", "cell_ang": [[11.786, 0.0, 0.0], [-5.893, 10.207, 0.0], [0.0, 0.0, 34.0]], "adsorbate": ["Ti -0.03 0.01 2.00", "C -2.70 -1.61 2.48", "N -1.37 -1.48 1.91", "C -0.63 -2.74 2.03", "H -3.29 -2.34 1.90", "H -2.69 -1.97 3.52", "H -3.23 -0.66 2.46", "H -0.36 -2.99 3.06", "H 0.30 -2.71 1.45", "H -1.24 -3.56 1.63", "C -0.03 3.21 2.38", "N -0.57 1.97 1.85", "C -2.00 1.90 2.15", "H -0.32 3.38 3.42", "H 1.05 3.25 2.30", "H -0.43 4.07 1.80", "H -2.47 1.05 1.64", "H -2.50 2.80 1.78", "H -2.19 1.80 3.23", "C -0.49 -0.96 4.93", "N -0.03 0.04 3.99", "C 0.58 1.10 4.77", "H -0.96 -1.80 4.43", "H -1.22 -0.54 5.64", "H 0.34 -1.35 5.54", "H 1.00 1.88 4.15", "H -0.14 1.57 5.46", "H 1.40 0.71 5.40", "C 2.63 0.75 2.06", "N 1.93 -0.52 1.86", "C 2.53 -1.51 2.74", "H 2.63 1.06 3.11", "H 3.67 0.67 1.73", "H 2.17 1.56 1.47", "H 2.06 -2.49 2.60", "H 3.60 -1.63 2.51", "H 2.44 -1.23 3.80"], "nearest_atoms_of_the_slab": ["O 0.00 0.00 0.00", "O -2.00 -3.48 -0.54", "O 4.02 -0.01 -0.51", "O -2.02 3.45 -0.50", "O 1.97 -3.42 -0.22", "O 1.97 3.39 -0.25", "O -3.92 -0.01 -0.22", "La 2.01 -1.14 -0.79", "La -0.04 2.29 -0.82", "La -1.97 -1.18 -0.82", "La 0.05 -4.58 -0.91", "La 3.94 2.31 -0.91", "La -3.98 2.24 -0.90", "O 0.01 6.79 -0.20", "La -1.96 5.73 -0.91", "La -3.99 -4.59 -0.93", "O 0.06 -2.17 -2.33", "O 1.86 1.11 -2.34"]}}, "orbital_levels_from_the_vacuum_eV": {"about": "A thin slab's edges differ from a thick crystal's, and may be those of either face. An empty level within 1.2 eV of the vacuum is left out.", "r²SCAN+rVV10": {"clean_slab_over_the_whole_zone": {"highest_filled": -5.74, "lowest_empty": -1.34}, "free_adsorbate": {"highest_filled": -4.76, "lowest_empty": -1.29}, "clean_slab_on_the_mesh": {"highest_filled": -5.81, "lowest_empty": -1.34}, "with_the_adsorbate_on_the_mesh": {"highest_filled": -4.57, "lowest_empty": -1.9, "shares_of_those_on_the_adsorbate": [0.98, 0.93]}}, "HSE06": {"clean_slab_over_the_whole_zone": {"highest_filled": -6.36}, "free_adsorbate": {"highest_filled": -5.4}, "clean_slab_on_the_mesh": {"highest_filled": -6.44}, "with_the_adsorbate_on_the_mesh": {"highest_filled": -5.14, "lowest_empty": -1.39, "shares_of_those_on_the_adsorbate": [0.98, 0.92]}}}, "runs_below": "They are those on the slab with its adsorbate, and any that ran out of memory. The references' had like inputs, and are left out with their warnings. The first steps were stopped after six on purpose, which the DFT code can call a failure.", "run_times": ["run in the DFT code that needed more memory, 4 runs: 79 to 445 s each on 8 vCPUs (AMD EPYC, Intel Xeon).", "relaxations with a learned potential, and not DFT (127 atoms): 64 s on one shared H100.", "search for poses with the learned potential PET-MAD-S 1.6.0 and D3 (127 atoms): 1,656 s on 16 vCPUs (Intel Xeon).", "r²SCAN+rVV10 first steps from several poses in the DFT code, 2 runs (127 atoms): 424 to 433 s each on 8 vCPUs (AMD EPYC).", "r²SCAN+rVV10 relaxation, 3 runs (127 atoms): 113 to 665 s each on 8 vCPUs (AMD EPYC).", "r²SCAN+rVV10 single point, 2 runs (127 atoms): 143 to 511 s each on 16 vCPUs (AMD EPYC, Intel Xeon).", "rev-vdW-DF2 and RPBE single points (127 atoms): 62 s on 8 vCPUs (AMD EPYC).", "HSE06 single point (127 atoms): 498 s on 8 vCPUs (AMD EPYC).", "ωB97M-V single point (127 atoms): 738 s on 16 vCPUs (AMD EPYC)."]}